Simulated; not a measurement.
{"formula": "AgTeO3", "space_group": "P2_1/m", "property": "Seebeck coefficient against doping and temperature", "of": {"carriers": "holes"}, "method": {"name": "Boltzmann equation at a constant relaxation time, on r²SCAN's bands with spin–orbit coupling", "program": "The DFT code and BoltzTraP2 26.3.1", "known_error": "In our only tests with gaps over 1 eV in r²SCAN, on three oxides and TiCoSb, whose gaps reach 2.2 eV, it fell short of all 14 measured coefficients, typically by a third."}, "notes": ["BoltzTraP2 interpolated the bands from 179 k-points that symmetry leaves distinct, and misses further points near the edges by about 2 meV.", "Each mass is that of one parabolic band with as many holes and the same conductivity or Seebeck coefficient.", "The values without an axis are for grains of all orientations side by side. In so low a symmetry the axes are the conductivity's principal ones, which are found anew at each doping and temperature.", "While one sign of carrier conducts, the coefficient depends on how the relaxation time changes with energy, and not on its length. The second set of values has scattering in proportion to the density of states, which in doped crystals missed measurements by more, nearly always falling short, and sometimes had the wrong sign.", "Doping only moves the Fermi level in the static crystal's bands, which is crude at 10²¹ per cm³. Phonon drag and polarons are left out, and whether the crystal can be so doped or so heated isn't calculated.", "The remaining notes are on the crystal's structure and ground state.", "r²SCAN puts Cu's and Ag's filled d levels too high, so such a compound's gap is typically 0.8 to 1.5 eV too narrow, and can close."], "caution": "Some of these results are doubtful; see the notes after them.", "structure": {"cell": {"a": 5.484, "b": 7.414, "c": 6.94, "beta": 101.42}, "sites": [["Ag", "2a", 0, 0, 0], ["Ag", "2e", 0.4301, 0.25, 0.1775], ["Te", "2c", 0, 0, 0.5], ["Te", "2e", 0.5171, 0.25, 0.6816], ["O", "2e", 0.6614, 0.25, 0.9448], ["O", "2e", 0.9021, 0.25, 0.4367], ["O", "4f", 0.2271, 0.0108, 0.3253], ["O", "4f", 0.2626, 0.0639, 0.7224]], "relaxed_in": "r²SCAN", "starting_structure": "a calculated one from the Materials Project"}, "values": {"net_doping_per_cm3": [1e+18, 1e+19, 1e+20, 1e+21], "seebeck_coefficient_microvolt_per_K": {"300 K": [714, 516, 322, 150], "600 K": [790, 591, 393, 196], "900 K": [811, 616, 417, 217]}, "seebeck_coefficient_with_scattering_by_density_of_states_microvolt_per_K": {"300 K": [620, 422, 230, 80], "600 K": [734, 536, 339, 155], "900 K": [764, 588, 390, 197]}, "seebeck_coefficient_by_axis_microvolt_per_K": {"best conducting": {"300 K": [705, 508, 315, 149], "600 K": [787, 588, 390, 194], "900 K": [808, 611, 412, 212]}, "second": {"300 K": [732, 534, 338, 152], "600 K": [791, 593, 394, 197], "900 K": [812, 618, 419, 219]}, "third": {"300 K": [717, 519, 325, 152], "600 K": [802, 604, 406, 211], "900 K": [829, 638, 440, 243]}}, "conductivity_over_relaxation_time_1e18_per_ohm_m_s": {"300 K": [0.0066, 0.066, 0.64, 5.5], "600 K": [0.0044, 0.044, 0.43, 4.0], "900 K": [0.0033, 0.032, 0.32, 3.0]}, "conductivity_over_relaxation_time_by_axis_1e18_per_ohm_m_s": {"best conducting": {"300 K": [0.013, 0.12, 1.2, 10], "600 K": [0.0081, 0.081, 0.8, 7.3], "900 K": [0.0059, 0.059, 0.58, 5.4]}, "second": {"300 K": [0.0053, 0.053, 0.53, 4.8], "600 K": [0.0038, 0.038, 0.38, 3.4], "900 K": [0.0028, 0.028, 0.28, 2.6]}, "third": {"300 K": [0.0018, 0.018, 0.18, 1.6], "600 K": [0.0013, 0.013, 0.13, 1.2], "900 K": [0.001, 0.01, 0.1, 0.99]}}, "undoped_seebeck_coefficient_microvolt_per_K": {"900 K": -739}, "undoped_seebeck_coefficient_with_scattering_by_density_of_states_microvolt_per_K": {"900 K": -981}, "undoped_seebeck_coefficient_by_axis_microvolt_per_K": {"best conducting": {"900 K": -627}, "second": {"900 K": -711}, "third": {"900 K": -954}}, "undoped_conductivity_over_relaxation_time_1e18_per_ohm_m_s": {"900 K": 0.00036}, "undoped_conductivity_over_relaxation_time_by_axis_1e18_per_ohm_m_s": {"best conducting": {"900 K": 0.00047}, "second": {"900 K": 0.00033}, "third": {"900 K": 0.00029}}, "undoped_carriers_of_each_sign_per_cm3": {"900 K": 1.6e+16}, "fermi_level_below_the_valence_band_top_eV": {"300 K": [-0.15, -0.09, -0.03, 0.05], "600 K": [-0.37, -0.25, -0.13, 0.0], "900 K": [-0.6, -0.42, -0.24, -0.05]}, "conductivity_mass_in_electron_masses": {"300 K": [4.3, 4.3, 4.4, 5.1], "600 K": [6.4, 6.4, 6.5, 7.1], "900 K": [8.7, 8.7, 8.8, 9.4]}, "seebeck_mass_in_electron_masses": {"300 K": [5.5, 5.5, 5.6, 6.1], "600 K": [4.9, 4.9, 4.9, 4.7], "900 K": [4.0, 4.0, 4.0, 3.7]}, "highest_power_factor_over_relaxation_time_1e10_W_per_m_K2_s": {"300 K": 12, "600 K": 15, "900 K": 14}, "doping_at_that_power_factor_per_cm3": {"300 K": 9e+20, "600 K": 1e+21, "900 K": 1e+21}, "seebeck_coefficient_at_that_power_factor_microvolt_per_K": {"300 K": 156, "600 K": 196, "900 K": 217}, "gap_of_these_bands_eV": 1.7}, "ground_state": {"method": "r²SCAN", "program": "dft", "energy_above_hull_meV_per_atom": 0, "magnetic_order": "none"}, "notes_on_the_results": {"notes": ["The bands have a gap of 1.70 eV, against a gap of 1.72 eV without spin–orbit coupling.", "Within 0.3 eV of their top, the valence bands have maxima at the zone-boundary point k = (0.5, 0, 0) (one valley) and at the zone-boundary point k = (0.5, 0.5, 0) (one valley, 0.05 eV lower). Here k is in the reciprocal axes of the conventional cell. Valleys with a barrier of under 15 meV between them count as one.", "At 900 K and light doping, the undoped crystal's own electrons and holes shrink the second set's values, which then hang on the gap.", "The undoped values hang on the gap, and the coefficient above all on the assumption that electrons and holes have the same relaxation time. At 900 K they hold only for a perfect crystal, since a real one's defects can outnumber so few carriers. At 900 K the coefficient can be tens of μV/K off, since the sums count no state over 18 kT from the Fermi level. At 300 and 600 K the gap is too wide for the sums to give them.", "The highest power factor is sought among the dopings of 10¹⁷ to 10²¹ per cm³ that give the coefficient the carriers' own sign, and leave the Fermi level within 0.5 eV of the gap. At 600 and 900 K it is still rising at one of those limits."]}, "run_times": {"this_property": ["r²SCAN+SOC single point with band energies, 3 runs (20 atoms, 36 k-points): from 16 s (bands at 5 k-points) to 82 s (bands at 164 k-points) on 16 vCPUs (AMD EPYC), summing to 2.2 min.", "BoltzTraP2, band interpolation and Boltzmann transport (20 atoms, 12 bands, 179 irreducible k-points): 6 s on 4 vCPUs (AMD EPYC).", "BoltzTraP2, band interpolation and search for valleys (20 atoms, 12 bands, 179 irreducible k-points): 3 s on 4 vCPUs (AMD EPYC).", "Together these used 36 vCPU-minutes."]}}